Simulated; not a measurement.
{"formula": "TaOF3", "space_group": "Cmcm", "property": "lattice thermal conductivity", "of": {"temperature_K": 300}, "method": {"name": "the phonons' Boltzmann equation with three-phonon, four-phonon and isotope scattering, and wave-like tunnelling between branches, on forces from r²SCAN+rVV10", "program": "The DFT code, phono3py 4.13 and FourPhonon 1.3, with our own scripts for the force constants", "known_error": "In our test of r²SCAN+rVV10 near 300 K on 14 crystals of layers or chains, and none of molecules, it was typically a factor of 1.4 from the measured value, and mostly too high."}, "notes": ["The crystal is taken as perfectly ordered, and any mixing of its elements on one kind of site, as in a solid solution, would usually lower the conductivity, and greatly if their masses differ widely.", "The conductivity is a mean over directions, for the perfect lattice as it is at 0 K, whether or not that survives to this temperature.", "The force constants were fitted to the forces in 128 randomly displaced supercells, with Born charges found by perturbation theory with r²SCAN.", "Across weak bonds the value is the least sure: in three layered crystals, other random supercells moved it by 11 to 24%, and the ratio of the best direction to the worst by up to 37%.", "The strongest bonds set the cubic forces' share, which says little of a loosely held atom.", "The carriers' medians are weighted by the heat that each mode carries, and that of the free path needn't be the product of the other two. These medians follow whichever modes still carry the heat, so more scattering can raise them.", "The carriers' speed along a direction is only its part that way, and the figures that name no direction are of the mean.", "Branches are counted from the lowest at each wavevector.", "The phonons' mesh has 810 wavevectors, and a listed mode's share of the heat is that of all its equivalent wavevectors together. The modes nearest Γ also stand for the longer waves that the mesh misses, so their shares, and those of the lowest frequencies, depend on the mesh. The four-phonon rates are sampled at random, so the lifetime and share of a mode that is scattered mostly that way can be far off.", "Tunnelling between branches is in the conductivity, and is left out of the shares of the heat and of the medians.", "The grains' walls are taken to scatter every phonon. The values by axis within one grain have the bulk crystal's tunnelling.", "An element's sites are numbered in the order in which the structure lists them.", "Wavevectors q are in the reciprocal axes of the conventional cell.", "The values leave out spin–orbit coupling.", "The remaining notes are on the crystal's structure and ground state.", "In a wide-gap oxide of Ti, V, Nb, Ta, Mo or W, the gap in r²SCAN+rVV10 is typically 0 to 15% below the measured edge of absorption, by our tests."], "values": {"conductivity_W_per_m_K": 5.9, "conductivity_by_axis_W_per_m_K": {"a": 1.3, "b": 7.1, "c": 9.2}, "isotopically_pure_conductivity_W_per_m_K": 5.9, "conductivity_in_100_nm_grains_W_per_m_K": 5.1, "conductivity_by_axis_within_one_100_nm_grain_W_per_m_K": {"a": 1.1, "b": 6.0, "c": 8.1}, "frequency_below_which_heat_is_carried_in_100_nm_grains_cm-1": {"50%": 87, "90%": 304}, "percent_of_heat_by_the_lowest_three_branches_in_100_nm_grains": 57, "lattice_thermal_diffusivity_mm2_per_s": 2.3, "isochoric_heat_capacity_MJ_per_m3_K": 2.59, "heat_carriers": {"median_free_path_nm": 15, "median_speed_km_per_s": 4.2, "median_lifetime_ps": 3.2, "percent_of_heat_capacity_that_carries_half_the_heat": 2.9}, "heat_carriers_along_the_best_direction": {"median_speed_km_per_s": 3.2, "median_lifetime_ps": 2.9, "percent_of_heat_capacity_that_carries_half_the_heat": 2.8}, "heat_carriers_along_the_worst_direction": {"median_speed_km_per_s": 1.4, "median_lifetime_ps": 5.7, "percent_of_heat_capacity_that_carries_half_the_heat": 0.64}, "frequency_below_which_heat_is_carried_cm-1": {"50%": 80, "90%": 280}, "percent_of_heat_by_frequency_cm-1": {"0 to 100": 67, "100 to 200": 16, "200 to 300": 8, "300 to 400": 2, "400 to 500": 1, "500 to 600": 0, "600 to 700": 1, "over 700": 5}, "percent_of_heat_by_branch": {"1": 8, "2": 28, "3": 25, "4": 8, "5": 4, "6": 3, "7 to 30": 23}, "modes_that_carry_the_most_heat": [{"branch": 3, "at": "q = (1/5, 1/9, 0)", "equivalent_wavevectors": 4, "frequency_cm-1": 44, "speed_km_per_s": 5.7, "lifetime_ps": 9.9, "percent_of_heat": 1.6}, {"branch": 3, "at": "q = (1/5, 1/9, 1/9)", "equivalent_wavevectors": 8, "frequency_cm-1": 72, "speed_km_per_s": 6.5, "lifetime_ps": 3.9, "percent_of_heat": 1.4}, {"branch": 2, "at": "q = (1/5, 2/9, 1/9)", "equivalent_wavevectors": 8, "frequency_cm-1": 50, "speed_km_per_s": 5.4, "lifetime_ps": 6.5, "percent_of_heat": 1.3}, {"branch": 3, "at": "q = (0, 1/9, 0)", "equivalent_wavevectors": 2, "frequency_cm-1": 41, "speed_km_per_s": 6.1, "lifetime_ps": 13, "percent_of_heat": 1.1}, {"branch": 2, "at": "q = (1/5, 1/9, 2/9)", "equivalent_wavevectors": 8, "frequency_cm-1": 50, "speed_km_per_s": 5.3, "lifetime_ps": 5.6, "percent_of_heat": 1.1}, {"branch": 2, "at": "q = (1/5, 0, 1/9)", "equivalent_wavevectors": 4, "frequency_cm-1": 37, "speed_km_per_s": 4.7, "lifetime_ps": 9.5, "percent_of_heat": 1.1}, {"branch": 2, "at": "q = (0, 1/9, 1/9)", "equivalent_wavevectors": 4, "frequency_cm-1": 22, "speed_km_per_s": 2.2, "lifetime_ps": 48, "percent_of_heat": 1.0}, {"branch": 3, "at": "q = (1/5, 0, 1/9)", "equivalent_wavevectors": 4, "frequency_cm-1": 45, "speed_km_per_s": 5.4, "lifetime_ps": 6.6, "percent_of_heat": 1.0}], "heat_capacity_weighted_anharmonic_linewidth_percent_of_frequency": 3.2, "cubic_forces_at_classical_thermal_displacements_percent_of_harmonic": 16, "four_phonon_percent_of_heat_carrying_phonons_scattering": 17, "tunnelling_percent_of_conductivity": 8}, "structure": {"cell": {"a": 8.191, "b": 5.57, "c": 5.6}, "sites": [["Ta", "4c", 0, 0.2239, 0.25], ["O", "4a", 0, 0, 0], ["F", "4b", 0, 0.5, 0], ["F", "8g", 0.2245, 0.2899, 0.25]], "relaxed_in": "r²SCAN+rVV10", "starting_structure": "a calculated one from the Open Quantum Materials Database"}, "ground_state": {"method": "r²SCAN+rVV10", "program": "dft", "energy_above_hull_meV_per_atom": 0, "magnetic_order": "none"}, "notes_on_the_results": {"notes": ["The conductivity would be 24% higher without four-phonon scattering, and 1% lower in the relaxation-time approximation.", "Our own correction for the longest sound waves, which phono3py's mesh samples poorly, gives 6% of the conductivity.", "Tunnelling isn't calculated again for the mean values without four-phonon scattering, with one isotope of each element and in grains, but is held at 0.47 W/(m K).", "By the fitted force constants, the lowest optical mode at Γ is 82 cm⁻¹, with 74% of its kinetic energy on F (74% on F1) and 25% on O; and the lowest mode of the waves that double the cell, at the zone-boundary point q = (1, 0, 0), is 40 cm⁻¹, moving the atoms mostly along c, with 88% of its kinetic energy on Ta.", "A separate calculation of its harmonic spectrum, by frozen waves, found no imaginary mode at its own wavevectors."]}, "run_times": {"this_property": ["Drawing of randomly displaced supercells: 2 s on 4 vCPUs (AMD EPYC).", "r²SCAN+rVV10 single point, 80 runs: from 7 s (50 atoms, 6 k-points) to 15 s (50 atoms, 2×2×2 k-mesh) on 16 vCPUs (AMD EPYC), summing to 13 min.", "r²SCAN+rVV10 single point, 52 runs: from 11 s (30 atoms, 12 k-points) to 21 s (40 atoms, 2×2×2 k-mesh) on 4 vCPUs (AMD EPYC), summing to 13 min.", "r²SCAN DFPT permittivity and Born charges with their ground state (10 atoms, 72 k-points, further k-points of its own for the field's response): 10 s on 16 vCPUs (AMD EPYC).", "phono3py and FourPhonon, phonon Boltzmann transport with three-phonon scattering and randomly sampled four-phonon processes, after a fit of force constants to given forces (10 atoms, 810 three-phonon q-points): 3.2 min on 16 vCPUs (Intel Xeon).", "Together these used 5.2 vCPU-hours."]}}